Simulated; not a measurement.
{"formula": "Sc4C2F", "space_group": "R-3m", "property": "plasma frequency and Fermi velocity", "method": {"name": "r²SCAN", "program": "The DFT code and BoltzTraP2 26.3.1", "known_error": "In our tests on 28 metals, its plasma frequencies missed the measured ones by 13% in the median and were mostly too high, most of all in the magnets Fe and FeSn, at 1.7 and 2.6 times the measured."}, "notes": ["BoltzTraP2 interpolated the bands from 305 irreducible k-points. The sums over the Fermi surface are at 300 K, without spin–orbit coupling. The plasma frequency is Drude's, unscreened. All electrons are taken to have one mean free path λ, which isn't calculated. Correlations that make electrons heavier are left out.", "These are the figures of the magnetic order that is given, and can change much with that order."], "caution": "The crystal's structure or ground state is in some doubt; see the notes after the results.", "structure": {"cell": {"a": 3.322, "c": 33.041}, "sites": [["Sc", "6c", 0, 0, 0.1213], ["Sc", "6c", 0, 0, 0.2852], ["C", "6c", 0, 0, 0.4146], ["F", "3a", 0, 0, 0]], "relaxed_in": "r²SCAN", "starting_structure": "a calculated one from the Alexandria database"}, "values": {"plasma_frequency_eV": 2.33, "rms_fermi_velocity_1e5_m_per_s": 2.52, "resistivity_times_mean_free_path_1e-16_ohm_m2": 24.0, "lowest_plasma_frequency_eV": 0.98, "highest_plasma_frequency_eV": 2.76, "resistivity_times_mean_free_path_along_best_axis_1e-16_ohm_m2": 17.1, "resistivity_times_mean_free_path_along_worst_axis_1e-16_ohm_m2": 130}, "ground_state": {"method": "r²SCAN", "program": "dft", "energy_above_hull_meV_per_atom": 30, "magnetic_order": "antiferromagnetic"}, "notes_on_the_results": {"notes": ["The plasma frequency is 2.76 eV in the ab plane and 0.98 along c, with a root mean square of 2.33. On their own k-mesh, these sums have 0.49 states per eV and atom at the Fermi level.", "The resistivity times λ is 17.1 × 10⁻¹⁶ Ω m² in the ab plane and 130 along c, with a harmonic mean of 24.0.", "The remaining notes are on the crystal's structure and ground state.", "Only some starts reach its moments, and DFT often gives such a metal moments that the real one lacks, so this one's may not be real."]}, "run_times": {"this_property": ["r²SCAN single point with band energies, 5 runs (14 atoms, 512 k-points, spin-polarised): from 19 s (bands at 102 k-points) to 46 s (bands at 320 k-points) on 16 vCPUs, summing to 2.6 min.", "BoltzTraP2, band interpolation and Boltzmann transport, 3 runs (14 atoms, 12 bands): from 4 s (48 irreducible k-points) to 5 s (305 irreducible k-points) on 4 vCPUs (Intel Xeon), summing to 13 s.", "Together these used 43 vCPU-minutes."]}}